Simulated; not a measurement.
{"formula": "ErRhSi", "space_group": "Pnma", "property": "Raman spectrum", "method": {"name": "harmonic modes at Γ, from force constants by perturbation theory in r²SCAN", "program": "Our DFT code, with our own scripts for the modes and their symmetries", "known_error": "In our tests on 8 metals, half of 23 measured Raman lines were met within 2.1%, but three were 13 to 15% off."}, "notes": ["Only a few kinds of bond are examined in naming a mode's motion, so it may also stretch others.", "The lines' areas aren't calculated.", "The k-points can move a metal's low modes far: in our tests a denser mesh raised one by half in one metal, and made a large imaginary one real in another.", "Our tests of these vibrations against measurement had no crystal with a partly filled 4f shell in the core.", "The remaining notes are on the crystal's structure and ground state.", "Er is calculated as trivalent, with its 4f electrons held in the core, so their moment and levels are left out. Its PAW file is pslibrary's, regenerated with an added f projector that was set by agreement with VASP."], "caution": "Some of these results are doubtful; see the notes after them.", "values": {"lines_allowed_by_symmetry": 18, "strongest_line_cm-1": null, "strongest_line_percent_of_area": null, "strongest_line_efficiency_1e-9_per_cm_per_sr": null, "total_efficiency_1e-9_per_cm_per_sr": null, "lines": [{"frequency_cm-1": 91, "symmetry": "Ag", "kinetic_energy_and_motion": "Er 98%"}, {"frequency_cm-1": 102, "symmetry": "B1g", "kinetic_energy_and_motion": "Er 95%"}, {"frequency_cm-1": 105, "symmetry": "B3g", "kinetic_energy_and_motion": "Er 59%, Rh 40%"}, {"frequency_cm-1": 106, "symmetry": "Ag", "kinetic_energy_and_motion": "Er 73%, Rh 21%"}, {"frequency_cm-1": 106, "symmetry": "B2g", "kinetic_energy_and_motion": "Er 90%"}, {"frequency_cm-1": 122, "symmetry": "B2g", "kinetic_energy_and_motion": "Er 50%, Rh 49%"}, {"frequency_cm-1": 128, "symmetry": "Ag", "kinetic_energy_and_motion": "Rh 75%, Er 22%"}, {"frequency_cm-1": 131, "symmetry": "B1g", "kinetic_energy_and_motion": "Rh 97%"}, {"frequency_cm-1": 137, "symmetry": "B3g", "kinetic_energy_and_motion": "Rh 56%, Er 41%"}, {"frequency_cm-1": 143, "symmetry": "B2g", "kinetic_energy_and_motion": "Er 51%, Rh 49%"}, {"frequency_cm-1": 145, "symmetry": "Ag", "kinetic_energy_and_motion": "Rh 94%"}, {"frequency_cm-1": 162, "symmetry": "B2g", "kinetic_energy_and_motion": "Rh 95%"}, {"frequency_cm-1": 256, "symmetry": "Ag", "kinetic_energy_and_motion": "Si 91%; stretches Rh–Si"}, {"frequency_cm-1": 296, "symmetry": "B2g", "kinetic_energy_and_motion": "Si 95%; stretches Rh–Si"}, {"frequency_cm-1": 329, "symmetry": "Ag", "kinetic_energy_and_motion": "Si 95%; stretches Rh–Si"}, {"frequency_cm-1": 330, "symmetry": "B3g", "kinetic_energy_and_motion": "Si 95%; stretches Rh–Si"}, {"frequency_cm-1": 337, "symmetry": "B1g", "kinetic_energy_and_motion": "Si 93%; stretches Rh–Si"}, {"frequency_cm-1": 338, "symmetry": "B2g", "kinetic_energy_and_motion": "Si 98%; stretches Rh–Si"}], "optical_modes_by_where_symmetry_allows_them": {"Raman": "6Ag + 3B1g + 6B2g + 3B3g", "infrared": "5B1u + 2B2u + 5B3u", "neither Raman nor infrared": "3Au"}}, "structure": {"cell": {"a": 6.812, "b": 4.203, "c": 7.331}, "sites": [["Er", "4c", 0.0002, 0.25, 0.1911], ["Rh", "4c", 0.3468, 0.25, 0.9323], ["Si", "4c", 0.2049, 0.25, 0.6052]], "relaxed_in": "r²SCAN", "starting_structure": "a calculated one from the Materials Project"}, "ground_state": {"method": "r²SCAN", "program": "our DFT code", "energy_above_hull_meV_per_atom": 0, "magnetic_order_without_4f_moments": "none"}, "notes_on_the_results": {"notes": ["In r²SCAN the crystal has no gap, so any laser would be in resonance.", "A separate calculation of its harmonic spectrum, by frozen waves, found no imaginary mode at its own wavevectors."]}, "run_times": {"this_property": ["Our DFT code, r²SCAN DFPT Γ-point phonons with their ground state (12 atoms, 450 k-points): 60 min on 16 vCPUs (Intel Xeon)."]}}